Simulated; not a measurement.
{"formula": "MnAl2O4", "space_group": "Imma", "property": "lattice thermal conductivity", "of": {"temperature_K": 600}, "method": {"name": "the phonons' Boltzmann equation with three-phonon, four-phonon and isotope scattering but none by spins, and wave-like tunnelling between branches, on forces from r²SCAN+U", "program": "The DFT code, phono3py 4.13 and FourPhonon 1.3, with our own scripts for the force constants", "known_error": "In our test of r²SCAN near 300 K on 44 crystals that are bonded in three dimensions, it lay typically 13% above single crystals' measured values and 50% above polycrystals', and one in ten was off by a factor of 2. None of those was a metal or a magnet, or held hydrogen."}, "notes": ["The crystal is taken as perfectly ordered, and any mixing of its elements on one kind of site, as in a solid solution, would usually lower the conductivity, and greatly if their masses differ widely.", "The conductivity is a mean over directions, for the perfect lattice as it is at 0 K, whether or not that survives to this temperature.", "The force constants were fitted to the forces in 50 randomly displaced supercells, with Born charges found by perturbation theory with PBEsol+U, on the crystal as relaxed in that, with a U of 3.9 eV on Mn.", "The forces are those of the antiferromagnetic state that was calculated, at 0 K. Heat that the spins carry is left out, and so is their scattering of phonons. That scattering would lower the lattice's part, above all where the spins are disordered. In our test at 300 K, MnF₂, MnO and MnTe, and NiO and Fe₂O₃ with a U, came out at 0.7 to 1.4 times their measured conductivities, but Cr₂O₃ at 3.4 times.", "The strongest bonds set the cubic forces' share, which says little of a loosely held atom.", "The carriers' medians are weighted by the heat that each mode carries, and that of the free path needn't be the product of the other two. These medians follow whichever modes still carry the heat, so more scattering can raise them.", "Branches are counted from the lowest at each wavevector.", "The phonons' mesh has 630 wavevectors, and a listed mode's share of the heat is that of all its equivalent wavevectors together. The modes nearest Γ also stand for the longer waves that the mesh misses, so their shares, and those of the lowest frequencies, depend on the mesh.", "Tunnelling between branches is in the conductivity, and is left out of the shares of the heat and of the medians.", "An element's sites are numbered in the order in which the structure lists them.", "The heat capacity and the diffusivity too are the vibrations' alone.", "Wavevectors q are in the reciprocal axes of the conventional cell.", "The remaining notes are on the crystal's structure and ground state.", "In our tests on oxides of divalent Mn or Ni, the gap in r²SCAN with a U was mostly too narrow, by up to 1.8 eV.", "r²SCAN+U can choose the wrong magnetic order, or give one to a crystal that really has none."], "values": {"conductivity_W_per_m_K": 7.1, "conductivity_by_axis_W_per_m_K": {"a": 7.0, "b": 7.1, "c": 7.1}, "isotopically_pure_conductivity_W_per_m_K": 7.1, "conductivity_in_100_nm_grains_W_per_m_K": 5.3, "conductivity_by_axis_within_one_100_nm_grain_W_per_m_K": {"a": 5.3, "b": 5.4, "c": 5.2}, "frequency_below_which_heat_is_carried_in_100_nm_grains_cm-1": {"50%": 119, "90%": 407}, "percent_of_heat_by_the_lowest_three_branches_in_100_nm_grains": 64, "lattice_thermal_diffusivity_mm2_per_s": 1.9, "isochoric_heat_capacity_MJ_per_m3_K": 3.81, "heat_carriers": {"median_free_path_nm": 26, "median_speed_km_per_s": 4.5, "median_lifetime_ps": 4.9, "percent_of_heat_capacity_that_carries_half_the_heat": 0.51}, "frequency_below_which_heat_is_carried_cm-1": {"50%": 96, "90%": 359}, "percent_of_heat_by_frequency_cm-1": {"0 to 50": 13, "50 to 100": 38, "100 to 150": 20, "150 to 200": 8, "200 to 250": 5, "250 to 300": 3, "300 to 350": 2, "350 to 400": 3, "400 to 450": 2, "450 to 500": 1, "over 500": 4}, "percent_of_heat_by_branch": {"1": 22, "2": 32, "3": 19, "4": 4, "5": 2, "6": 1, "7 to 42": 19}, "modes_that_carry_the_most_heat": [{"branch": 1, "at": "q = (1/9, 1/7, 0)", "equivalent_wavevectors": 4, "frequency_cm-1": 55, "speed_km_per_s": 5.1, "lifetime_ps": 27, "percent_of_heat": 3.4}, {"branch": 2, "at": "q = (0, 0, 1/5)", "equivalent_wavevectors": 2, "frequency_cm-1": 45, "speed_km_per_s": 5.4, "lifetime_ps": 34, "percent_of_heat": 3.1}, {"branch": 3, "at": "q = (0, 0, 1/5)", "equivalent_wavevectors": 2, "frequency_cm-1": 73, "speed_km_per_s": 9.0, "lifetime_ps": 12, "percent_of_heat": 2.9}, {"branch": 3, "at": "q = (1/9, 0, 0)", "equivalent_wavevectors": 2, "frequency_cm-1": 58, "speed_km_per_s": 8.5, "lifetime_ps": 18, "percent_of_heat": 2.9}, {"branch": 2, "at": "q = (0, 1/7, 0)", "equivalent_wavevectors": 2, "frequency_cm-1": 45, "speed_km_per_s": 5.5, "lifetime_ps": 30, "percent_of_heat": 2.9}, {"branch": 3, "at": "q = (0, 1/7, 1/5)", "equivalent_wavevectors": 4, "frequency_cm-1": 108, "speed_km_per_s": 9.0, "lifetime_ps": 6.7, "percent_of_heat": 2.7}, {"branch": 2, "at": "q = (1/9, 1/7, 1/5)", "equivalent_wavevectors": 8, "frequency_cm-1": 69, "speed_km_per_s": 4.9, "lifetime_ps": 12, "percent_of_heat": 2.5}, {"branch": 3, "at": "q = (0, 1/7, 0)", "equivalent_wavevectors": 2, "frequency_cm-1": 75, "speed_km_per_s": 9.0, "lifetime_ps": 8.3, "percent_of_heat": 2.1}], "heat_capacity_weighted_anharmonic_linewidth_percent_of_frequency": 3.3, "cubic_forces_at_classical_thermal_displacements_percent_of_harmonic": 20, "four_phonon_percent_of_heat_carrying_phonons_scattering": 8, "tunnelling_percent_of_conductivity": 13}, "structure": {"cell": {"a": 5.682, "b": 5.88, "c": 8.263}, "sites": [["Mn", "4c", 0.25, 0.25, 0.25], ["Al", "4a", 0, 0, 0], ["Al", "4e", 0, 0.25, 0.6381], ["O", "8h", 0, 0.0119, 0.7714], ["O", "8i", 0.236, 0.25, 0.9915]], "relaxed_in": "r²SCAN+U (U = 1.7 eV on Mn)", "starting_structure": "a guess, made by putting other elements into another crystal's structure, and relaxing or resizing it with learned potentials"}, "ground_state": {"method": "r²SCAN+U", "program": "dft", "energy_above_hull_meV_per_atom": 125, "magnetic_order": "antiferromagnetic"}, "notes_on_the_results": {"notes": ["The conductivity would be 8% higher without four-phonon scattering, and unchanged in the relaxation-time approximation.", "Our own correction for the longest sound waves, which phono3py's mesh samples poorly, gives 14% of the conductivity.", "The grains' walls are taken to scatter every phonon. The conductivity in grains includes 0.95 W/(m K) of tunnelling, which was calculated again with the walls' scattering added to the modes' widths. The values by axis within one grain include tunnelling.", "Tunnelling isn't calculated again for the mean values without four-phonon scattering and with one isotope of each element, but is held at 0.95 W/(m K).", "By the fitted force constants, the lowest optical mode at Γ is 133 cm⁻¹, with 80% of its kinetic energy on Mn and 13% on Al (12% on Al1); and the lowest mode of the waves that double the cell, at q = (0, 1/2, 1/2), is 108 cm⁻¹, with 86% of its kinetic energy on Mn and 13% on O (11% on O1). A mode can be low because its atoms are heavy, so these shares needn't show which atom is held most loosely.", "A separate calculation of its harmonic spectrum, by frozen waves, found no imaginary mode at its own wavevectors.", "The remaining notes are on the crystal's structure and ground state.", "The crystal lies 125 meV per atom above another structure of this formula, one from the Materials Project in space group Fd-3m."]}, "run_times": {"this_property": ["Drawing of randomly displaced supercells: 4 s on 4 vCPUs (Intel Xeon).", "r²SCAN+U single point, 54 runs (spin-polarised): from 10 s (84 atoms, 6 k-points) to 1.8 min (140 atoms, 2×2×2 k-mesh) on 16 vCPUs, summing to 41 min.", "PBEsol+U single point (28 atoms, 36 k-points, spin-polarised): 27 s on 4 vCPUs (Intel Xeon).", "PBEsol+U single point (28 atoms, 150 k-points, spin-polarised): 19 s on 16 vCPUs (Intel Xeon).", "PBEsol+U relaxation (28 atoms, 36 k-points, spin-polarised, 6 steps): 14 s on 16 vCPUs (Intel Xeon).", "PBEsol+U single point with band energies, 2 runs (28 atoms, 150 k-points, spin-polarised): 11 s (bands at 4 k-points) and 31 s (bands at 72 k-points) on 16 vCPUs (Intel Xeon).", "PBEsol+U DFPT permittivity and Born charges with their ground state (28 atoms, 72 k-points, further k-points of its own for the field's response, spin-polarised): 54 s on 16 vCPUs (Intel Xeon).", "phono3py and FourPhonon, phonon Boltzmann transport with three-phonon scattering and randomly sampled four-phonon processes, after a fit of force constants to given forces (14 atoms, 630 three-phonon q-points): 3.6 min on 16 vCPUs (Intel Xeon).", "Together these used 12 vCPU-hours."]}}